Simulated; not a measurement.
{"formula": "FrNaFe2Cl8", "space_group": "C2/m", "property": "electric field gradients and quadrupole couplings", "method": {"name": "r²SCAN+U+rVV10 (U = 2.5 eV on Fe)", "program": "dft", "known_error": "In our tests on 74 crystals, none a known magnet or with a U, 83 quadrupole couplings lay typically 10% from the measured ones, but small ones can be far off, and in four salts with nearly degenerate d orbitals Fe's Mössbauer splittings were mostly 1.6 to 3 times too large."}, "notes": ["The gradients are for atoms at rest. Vzz is the tensor's principal value of largest size. A coupling is the size of eQVzz/h, for the isotope's tabulated quadrupole moment Q (Stone, IAEA, INDC(NDS)-0833, 2021). A site's number counts its element's sites in the structure's order.", "We haven't compared a gradient at Fr with measurement, so the known error doesn't cover it.", "The gradients are those of the magnetic state, whose order, uneven filling of the orbitals or slight distortion can give a site a gradient or an asymmetry that the structure's symmetry forbids. Where it makes a site's atoms differ, the largest is given. An NQR line leaves out the hyperfine field of that order, which would split it.", "The values leave out spin–orbit coupling.", "The remaining notes are on the crystal's structure and ground state.", "Nearly all the compounds of Fr from which the hull is built are copies of like elements' compounds, so a missing competing phase is likelier than usual.", "In our tests on five chlorides and bromides, the gap in r²SCAN with a U was up to 1.5 eV too narrow.", "r²SCAN+U+rVV10 can choose the wrong magnetic order, or give one to a crystal that really has none."], "caution": "Some of these results are doubtful; see the notes after them.", "values": {"sites": {"Fr": {"Vzz_1e21_V_per_m2": 17.5, "asymmetry": 0.92}, "Na": {"Vzz_1e21_V_per_m2": -0.3, "asymmetry": 0.28, "isotope": "23Na", "quadrupole_coupling_size_MHz": 0.757, "highest_NQR_line_MHz": 0.383}, "Fe": {"Vzz_1e21_V_per_m2": -1.53, "asymmetry": 0.41}, "Cl1": {"Vzz_1e21_V_per_m2": 10.3, "asymmetry": 0.2, "Vzz_axis": "towards a neighbouring Fe", "isotope": "35Cl", "quadrupole_coupling_size_MHz": 20.4, "highest_NQR_line_MHz": 10.3}, "Cl2": {"Vzz_1e21_V_per_m2": 10.1, "asymmetry": 0.18, "Vzz_axis": "towards a neighbouring Fe", "isotope": "35Cl", "quadrupole_coupling_size_MHz": 20.0, "highest_NQR_line_MHz": 10.1}, "Cl3": {"Vzz_1e21_V_per_m2": 9.91, "asymmetry": 0.1, "Vzz_axis": "towards a neighbouring Fe", "isotope": "35Cl", "quadrupole_coupling_size_MHz": 19.6, "highest_NQR_line_MHz": 9.8}}}, "structure": {"cell": {"a": 10.355, "b": 7.359, "c": 9.832, "beta": 104.1}, "sites": [["Fr", "2a", 0, 0, 0], ["Na", "2c", 0, 0, 0.5], ["Fe", "4i", 0.4143, 0, 0.7056], ["Cl", "4i", 0.2638, 0, 0.5052], ["Cl", "4i", 0.3322, 0, 0.8928], ["Cl", "8j", 0.045, 0.2587, 0.7142]], "relaxed_in": "r²SCAN+U+rVV10 (U = 2.5 eV on Fe)", "starting_structure": "a guess, made by putting other elements into another crystal's structure, with its cell estimated from like compounds, by learned potentials and a fit to DFT's volumes"}, "ground_state": {"method": "r²SCAN+U+rVV10", "program": "dft", "energy_above_hull_meV_per_atom": 27, "magnetic_order": "antiferromagnetic"}, "notes_on_the_results": {"notes": ["By Löwdin's projections, Cl1's p orbital along the axis of Vzz holds 1.75 electrons, and the two across it 1.91 each on average; Cl2's p orbital along the axis of Vzz holds 1.75 electrons, and the two across it 1.91 each on average; Cl3's p orbital along the axis of Vzz holds 1.76 electrons, and the two across it 1.92 each on average. These counts move charge from anions to cations, so they compare only between sites with like neighbours, and to about 0.03 electron. In our tests an imbalance of under 0.2 electron followed the gradient poorly.", "Where the asymmetry is near 1, Vzz's sign and axis say little."]}, "run_times": {"this_property": ["r²SCAN+U+rVV10 single point with electric field gradients (24 atoms, 54 k-points, spin-polarised): 89 s on 16 vCPUs (Intel Xeon).", "r²SCAN+U+rVV10 single point (24 atoms, 54 k-points, spin-polarised): 91 s on 16 vCPUs (Intel Xeon).", "Together these used 48 vCPU-minutes."]}}